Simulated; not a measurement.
{"formula": "Tl3Y2BiSe6", "space_group": "C2/m", "property": "orbital make-up of the electronic states", "method": {"name": "r²SCAN+rVV10, with Löwdin's projections of the states", "program": "our DFT code", "known_error": "In our tests on 61 crystals, our DFT code and VASP agreed within 0.05 eV on a centre and 1 point on a share nine times in ten, but another choice of orbitals often changes a share by 10 to 60% of itself, and typically moves a centre by 0.1 eV, or by 0.3 for an early metal's d and 0.7 for a metal's p."}, "notes": ["Our DFT code projects the states on free atoms' orbitals, made orthogonal by Löwdin's method, and our own script averages over energy, so counts and shares are approximate.", "A shell's centre is the mean energy of the middle 80% of its filled states, over all its element's atoms, and its marks are the means around their 10% and 90% points. Its count includes its share of the bonds, so a formally empty shell has one too.", "Energies are from the valence-band top, and states are counted down to −17 eV. A shell may have gaps between its marks, so its centre is a mean and needn't be a level. Weight in a distant band can pull a mark far out, and the centre too.", "The shares of the highest filled and the lowest empty state are means over any states that are degenerate with them. Those within 0.3 eV can differ, since a flatter band nearby can outweigh that state.", "The rest of the states lies in shells that aren't named, such as most elements' outer s, or in no orbital, as between the atoms. Most metals' empty p shells aren't projected on, so their neighbours' counts and shares take in part of that weight.", "The d shell of Y is wide enough to take in part of the neighbours' states, so its weight in the filled states can be too high.", "These states are calculated without spin–orbit coupling, which would split Bi 6p, Se 4p and Tl 6p.", "The remaining notes are on the crystal's structure and ground state.", "Without spin–orbit coupling, the gap in r²SCAN+rVV10 of a compound of Pb, Bi or Po can be far wider than the real one, as it is in PbTe and Bi₂Te₃.", "With spin–orbit coupling a gap in r²SCAN+rVV10 is usually too narrow, so it needn't be nearer the real one than the gap without."], "structure": {"cell": {"a": 7.239, "b": 12.542, "c": 8.015, "beta": 107.5}, "sites": [["Tl", "2a", 0, 0, 0], ["Tl", "4g", 0, 0.3343, 0], ["Y", "4h", 0, 0.1668, 0.5], ["Bi", "2d", 0, 0.5, 0.5], ["Se", "4i", 0.229, 0, 0.7091], ["Se", "8j", 0.2402, 0.3297, 0.7097]], "relaxed_in": "r²SCAN+rVV10", "starting_structure": "a calculated one from the Alexandria database"}, "values": {"filled_shells": {"Tl 6s": {"electrons_per_atom": 1.9, "centre_eV": -4.9, "lower_mark_eV": -6.3, "upper_mark_eV": -1.3}, "Tl 6p": {"electrons_per_atom": 0.9, "centre_eV": null, "lower_mark_eV": null, "upper_mark_eV": -1.9}, "Y 4d": {"electrons_per_atom": 1.8, "centre_eV": null, "lower_mark_eV": null, "upper_mark_eV": -1.4}, "Bi 6s": {"electrons_per_atom": 2.0, "centre_eV": -10.7, "lower_mark_eV": -13.8, "upper_mark_eV": -3.9}, "Bi 6p": {"electrons_per_atom": 2.2, "centre_eV": null, "lower_mark_eV": null, "upper_mark_eV": -2.6}, "Se 4p": {"electrons_per_atom": 4.6, "centre_eV": -2.59, "lower_mark_eV": -4.7, "upper_mark_eV": -1.3}}, "shares_within_0.3_eV_of_the_valence_band_top_percent": {"Se 4p": 72, "Tl 6s": 21, "Y 4d": 2, "Bi 6p": 1, "Tl 6p": 1, "the rest": 2}, "shares_within_0.3_eV_of_the_conduction_band_bottom_percent": {"Tl 6p": 48, "Bi 6p": 24, "Se 4p": 8, "Y 4d": 5, "Tl 6s": 1, "the rest": 14}, "shares_of_the_highest_filled_state_percent": {"Se 4p": 75, "Tl 6s": 21, "Bi 6p": 2, "the rest": 2}, "shares_of_the_lowest_empty_state_percent": {"Tl 6p": 49, "Bi 6p": 27, "Se 4p": 5, "Y 4d": 4, "the rest": 15}}, "ground_state": {"method": "r²SCAN+rVV10", "program": "our DFT code", "energy_above_hull_meV_per_atom": 2, "magnetic_order": "none"}, "notes_on_the_results": {"notes": ["Part of Tl 6p lies far down, among the s bands, which pull its lower mark down to −13.0 eV, and can pull its centre too, which comes out at −4.89 eV, so neither is given as a value.", "Part of Y 4d lies far down, among the s bands, which pull its lower mark down to −11.8 eV, and can pull its centre too, which comes out at −3.58 eV, so neither is given as a value.", "Part of Bi 6p lies far down, among the s bands, which pull its lower mark down to −11.1 eV, and can pull its centre too, which comes out at −4.41 eV, so neither is given as a value."]}, "run_times": {"this_property": ["Our DFT code, r²SCAN+rVV10 single point with density of states (12 atoms, 4×4×4 k-mesh, 648-point k-mesh for the density of states): 28 s on 16 vCPUs (AMD EPYC)."]}}